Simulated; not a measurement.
{"formula": "La4Ag3Ga2", "space_group": "P-3m1", "property": "orbital make-up of the electronic states", "method": {"name": "r²SCAN, with Löwdin's projections of the states", "program": "our DFT code", "known_error": "In our tests on 61 crystals, our DFT code and VASP agreed within 0.05 eV on a centre and 1 point on a share nine times in ten, but another choice of orbitals often changes a share by 10 to 60% of itself, and typically moves a centre by 0.1 eV, or by 0.3 for an early metal's d and 0.7 for a metal's p."}, "notes": ["Our DFT code projects the states on free atoms' orbitals, made orthogonal by Löwdin's method, and our own script averages over energy, so counts and shares are approximate.", "A shell's centre is the mean energy of the middle 80% of its filled states, over all its element's atoms, and its marks are the means around their 10% and 90% points. Its count includes its share of the bonds, so a formally empty shell has one too.", "Energies are from the Fermi level, and states are counted down to −12 eV, or −17 for La 5d, Ga 4s and Ga 4p. A shell may have gaps between its marks, so its centre is a mean and needn't be a level. Weight in a distant band can pull a mark far out, and the centre too.", "Densities of states are of both spins, and are converged to about 5%, except beside narrow peaks and in dips. Those at the Fermi level are averaged over about 0.1 eV, so beside a steep edge they take in its tail.", "The rest of the states lies in shells that aren't named, such as most elements' outer s, or in no orbital, as between the atoms. Most metals' empty p shells aren't projected on, so their neighbours' counts and shares take in part of that weight.", "The d shell of La is wide enough to take in part of the neighbours' states, so its weight in the filled states and at the Fermi level can be too high.", "The f shell of La is empty in the free atom, so its count is mixed in from other states, and its weight in the filled states and at the Fermi level depends much on the projection."], "values": {"filled_shells": {"La 5d": {"electrons_per_atom": 2.3, "centre_eV": -1.76, "lower_mark_eV": -5.4, "upper_mark_eV": -0.2}, "La 4f": {"electrons_per_atom": 0.2, "centre_eV": -1.19, "lower_mark_eV": -4.8, "upper_mark_eV": -0.1}, "Ag 4d": {"electrons_per_atom": 9.7, "centre_eV": -4.88, "lower_mark_eV": -5.3, "upper_mark_eV": -4.2}, "Ga 4s": {"electrons_per_atom": 1.2, "centre_eV": -5.98, "lower_mark_eV": -6.6, "upper_mark_eV": -3.3}, "Ga 4p": {"electrons_per_atom": 2.2, "centre_eV": -1.36, "lower_mark_eV": -3.7, "upper_mark_eV": -0.3}}, "states_at_the_fermi_level_per_eV_per_atom": 1.0, "mean_states_per_eV_per_atom_in_ranges_from_the_fermi_level": {"−1.5 to 0 eV": 0.73, "−0.3 to 0 eV": 0.82, "0 to 0.3 eV": 1.0, "0 to 1.5 eV": 0.91}, "shares_at_the_fermi_level_percent": {"La 5d": 60, "Ga 4p": 20, "La 4f": 7, "Ag 4d": 3, "Ga 4s": 1, "the rest": 9}, "states_at_the_fermi_level_per_eV_per_atom_of_its_element": {"La 5d": 1.35, "La 4f": 0.15, "Ag 4d": 0.083, "Ga 4s": 0.036, "Ga 4p": 0.91}}, "structure": {"cell": {"a": 5.177, "c": 10.089}, "sites": [["La", "2c", 0, 0, 0.3407], ["La", "2d", "1/3", "2/3", 0.1167], ["Ag", "1a", 0, 0, 0], ["Ag", "2d", "1/3", "2/3", 0.5104], ["Ga", "2d", "1/3", "2/3", 0.7841]], "relaxed_in": "r²SCAN", "starting_structure": "a calculated one from the Alexandria database"}, "ground_state": {"method": "r²SCAN", "program": "our DFT code", "energy_above_hull_meV_per_atom": 112, "magnetic_order": "none"}, "notes_on_the_results": {"notes": ["Within 1.5 eV of the Fermi level the density of states, per eV and atom and averaged over about 0.1 eV, is highest (1.29) at +1.20 eV. Within 1.5 eV of the Fermi level it is lowest (0.52) at −1.20 eV."]}, "run_times": {"this_property": ["Our DFT code, r²SCAN single point with density of states (9 atoms, 256 k-points, 1,575-point k-mesh for the density of states): 33 s on 16 vCPUs (Intel Xeon)."]}}